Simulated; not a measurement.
{"formula": "Ca2Ni4SbAs3", "space_group": "P-4m2", "property": "Bader charges", "method": {"name": "r²SCAN, with Bader's analysis of the density", "program": "our DFT code", "known_error": "In our tests on over 100 crystals, our DFT code's and VASP's mean charges of an element differed by 0.01 e in the median, and by about 0.3 e at most, in perchlorates, where our DFT code's match a calculation with all the electrons."}, "notes": ["Sites are numbered by element in the order of the structure's list, and are given only where an element's atoms differ by 0.05 e or more.", "A Bader charge is not an oxidation state: in a salt it's usually smaller, and in an alloy it also counts how the atoms share the space.", "Our own script averages the atoms' charges, and gives any maximum of the density on a bond between two like atoms of a non-metal or metalloid to those atoms.", "Electrons between the atoms, as in an electride, count as an atom's unless the density has a maximum there.", "The values leave out spin–orbit coupling."], "structure": {"cell": {"a": 4.178, "c": 9.766}, "sites": [["Ca", "2g", 0, 0.5, 0.2349], ["Ni", "1a", 0, 0, 0], ["Ni", "1b", 0.5, 0.5, 0], ["Ni", "2g", 0, 0.5, 0.6359], ["Sb", "1c", 0.5, 0.5, 0.5], ["As", "1d", 0, 0, 0.5], ["As", "2g", 0, 0.5, 0.8749]], "relaxed_in": "r²SCAN", "starting_structure": "a calculated one from the Alexandria database"}, "values": {"mean_charges_e": {"Ca": 1.41, "Ni": -0.19, "Sb": -0.02, "As": -0.68}, "charges_of_unlike_sites_e": {"Ni1": -0.06, "Ni2": -0.06, "Ni3": -0.31, "As1": -0.49, "As2": -0.78}, "mean_basin_volumes_Å3": {"Ca": 13.3, "Ni": 14.5, "Sb": 22.3, "As": 21.3}}, "ground_state": {"method": "r²SCAN", "program": "our DFT code", "energy_above_hull_meV_per_atom": 52, "magnetic_order": "none"}, "run_times": {"this_property": ["Our DFT code, r²SCAN single point with Bader charges (10 atoms, 576 k-points): 65 s on 4 vCPUs (AMD EPYC)."]}}